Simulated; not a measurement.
{"formula": "RhSbAs", "space_group": "P2_1/c", "property": "Seebeck coefficient against doping and temperature", "of": {"carriers": "electrons"}, "method": {"name": "Boltzmann equation at a constant relaxation time, on r²SCAN's bands with spin–orbit coupling", "program": "The DFT code and BoltzTraP2 26.3.1", "known_error": "In our tests on 18 doped crystals with gaps under 1 eV in r²SCAN, it missed 76 measured coefficients by 24 μV/K in the median, and nine in ten by under 100."}, "notes": ["BoltzTraP2 interpolated the bands from 569 k-points that symmetry leaves distinct, and misses further points near the edges by about 2 meV.", "Each mass is that of one parabolic band with as many electrons and the same conductivity or Seebeck coefficient. Those are of the electrons alone, and count the undoped crystal's own among them.", "The values without an axis are for grains of all orientations side by side. In so low a symmetry the axes are the conductivity's principal ones, which are found anew at each doping and temperature.", "While one sign of carrier conducts, the coefficient depends on how the relaxation time changes with energy, and not on its length. The second set of values has scattering in proportion to the density of states, which in doped crystals missed measurements by more, nearly always falling short, and sometimes had the wrong sign.", "Doping only moves the Fermi level in the static crystal's bands, which is crude at 10²¹ per cm³. Phonon drag and polarons are left out, and whether the crystal can be so doped or so heated isn't calculated."], "caution": "Some of these results are doubtful; see the notes after them.", "structure": {"cell": {"a": 6.384, "b": 6.352, "c": 6.433, "beta": 114.83}, "sites": [["Rh", "4e", 0.2152, 0.008, 0.2062], ["Sb", "4e", 0.3445, 0.6285, 0.134], ["As", "4e", 0.1524, 0.1368, 0.8252]], "relaxed_in": "r²SCAN", "starting_structure": "a calculated one from the Materials Project"}, "values": {"net_doping_per_cm3": [1e+18, 1e+19, 1e+20, 1e+21], "seebeck_coefficient_microvolt_per_K": {"300 K": [-474, -285, -138, -67], "600 K": [-50, -362, -243, -117], "900 K": [31, -53, -277, -153]}, "seebeck_coefficient_with_scattering_by_density_of_states_microvolt_per_K": {"300 K": [-378, -190, -60, 13], "600 K": [-171, -276, -130, -24], "900 K": [-48, -99, -174, -62]}, "seebeck_coefficient_by_axis_microvolt_per_K": {"best conducting": {"300 K": [-480, -291, -141, -55], "600 K": [-26, -353, -233, -102], "900 K": [59, -23, -257, -138]}, "second": {"300 K": [-463, -272, -126, -56], "600 K": [-55, -347, -225, -103], "900 K": [50, -31, -258, -141]}, "third": {"300 K": [-493, -305, -161, -104], "600 K": [-110, -421, -304, -155], "900 K": [-68, -156, -342, -186]}}, "conductivity_over_relaxation_time_1e18_per_ohm_m_s": {"300 K": [0.063, 0.63, 6.1, 45], "600 K": [0.27, 0.61, 5.3, 42], "900 K": [1.9, 2.0, 4.9, 38]}, "conductivity_over_relaxation_time_by_axis_1e18_per_ohm_m_s": {"best conducting": {"300 K": [0.087, 0.87, 8.8, 59], "600 K": [0.39, 0.85, 7.4, 52], "900 K": [2.7, 2.7, 6.3, 46]}, "second": {"300 K": [0.079, 0.79, 6.9, 42], "600 K": [0.3, 0.67, 5.6, 38], "900 K": [2.0, 2.0, 4.8, 34]}, "third": {"300 K": [0.023, 0.24, 2.5, 33], "600 K": [0.14, 0.31, 2.9, 34], "900 K": [1.1, 1.2, 3.4, 34]}}, "undoped_seebeck_coefficient_microvolt_per_K": {"300 K": 57, "600 K": 52, "900 K": 41}, "undoped_seebeck_coefficient_with_scattering_by_density_of_states_microvolt_per_K": {"300 K": -272, "600 K": -107, "900 K": -41}, "undoped_seebeck_coefficient_by_axis_microvolt_per_K": {"best conducting": {"300 K": 129, "600 K": 77, "900 K": 68}, "second": {"300 K": -45, "600 K": 46, "900 K": 59}, "third": {"300 K": 79, "600 K": -7, "900 K": -58}}, "undoped_conductivity_over_relaxation_time_1e18_per_ohm_m_s": {"300 K": 0.0019, "600 K": 0.27, "900 K": 1.9}, "undoped_conductivity_over_relaxation_time_by_axis_1e18_per_ohm_m_s": {"best conducting": {"300 K": 0.0027, "600 K": 0.39, "900 K": 2.7}, "second": {"300 K": 0.0021, "600 K": 0.29, "900 K": 2.0}, "third": {"300 K": 0.00082, "600 K": 0.13, "900 K": 1.1}}, "undoped_carriers_of_each_sign_per_cm3": {"300 K": 1.4e+16, "600 K": 2.3e+18, "900 K": 1.9e+19}, "fermi_level_above_the_conduction_band_bottom_eV": {"300 K": [-0.07, 0.0, 0.09, 0.25], "600 K": [-0.16, -0.09, 0.04, 0.22], "900 K": [-0.17, -0.15, -0.03, 0.19]}, "conductivity_mass_in_electron_masses": {"300 K": [0.45, 0.45, 0.46, 0.63], "600 K": [0.51, 0.51, 0.53, 0.68], "900 K": [0.61, 0.61, 0.62, 0.74]}, "seebeck_mass_in_electron_masses": {"300 K": [0.86, 0.9, 1.2, 2.3], "600 K": [1.3, 1.4, 1.5, 2.2], "900 K": [1.7, 1.7, 1.8, 2.1]}, "highest_power_factor_over_relaxation_time_1e10_W_per_m_K2_s": {"300 K": 20, "600 K": 57, "900 K": 89}, "doping_at_that_power_factor_per_cm3": {"300 K": 1e+21, "600 K": 1e+21, "900 K": 1e+21}, "seebeck_coefficient_at_that_power_factor_microvolt_per_K": {"300 K": -67, "600 K": -117, "900 K": -153}, "with_a_coefficient_of_at_least_100_microvolt_per_K": {"highest_power_factor_over_relaxation_time_1e10_W_per_m_K2_s": {"300 K": 13}, "doping_at_that_power_factor_per_cm3": {"300 K": 2e+20}, "seebeck_coefficient_at_that_power_factor_microvolt_per_K": {"300 K": -100}}, "gap_of_these_bands_eV": 0.38}, "ground_state": {"method": "r²SCAN", "program": "dft", "energy_above_hull_meV_per_atom": 0, "magnetic_order": "none"}, "notes_on_the_results": {"notes": ["The undoped crystal's own electrons and holes change the coefficient by 10 μV/K or more up to 10¹⁹ per cm³ at 600 K and up to 10²⁰ at 900 K, and the second set's often at heavier doping and lower temperature too. Those values, of which some even have their sign reversed, hang on the gap, and on giving electrons and holes the same relaxation time. r²SCAN usually makes a gap too narrow. HSE06 gives these bands a gap of 0.59 eV.", "The bands have a gap of 0.38 eV, against a gap of 0.41 eV without spin–orbit coupling.", "Within 0.3 eV of their bottom, the conduction bands have minima at the zone-boundary point k = (0.5, 0.5, −0.5) (one valley), at the zone-boundary point k = (0.5, 0, 0) (one valley, 0.07 eV higher), at the zone-boundary point k = (0.5, 0.5, −0.5) (one valley, 0.10 eV higher) and at a point near k = (0.28, 0.5, 0.22) (2 valleys, 0.27 eV higher). Here k is in the reciprocal axes of the conventional cell. Valleys with a barrier of under 15 meV between them count as one.", "The undoped values hang on the gap, and the coefficient above all on the assumption that electrons and holes have the same relaxation time. At 300, 600 and 900 K the two sets disagree even in its sign, so the bands alone don't settle it. At 300 K they hold only for a perfect crystal, since a real one's defects can outnumber so few carriers.", "The highest power factor is sought among the dopings of 10¹⁷ to 10²¹ per cm³ that give the coefficient the carriers' own sign, and leave the Fermi level within 0.5 eV of the gap. At 300, 600 and 900 K it is still rising at one of those limits. At 300 K its coefficient is under 100 μV/K in size, so the carriers' own conduction of heat would leave a poor thermoelectric.", "The remaining notes are on the crystal's structure and ground state.", "In r²SCAN, a gap as narrow as this crystal's is often half the real one, or less."]}, "run_times": {"this_property": ["r²SCAN+SOC single point with band energies (12 atoms, 72 k-points, bands at 60 k-points): 2.9 min on 4 vCPUs (Intel Xeon Platinum 8259CL).", "r²SCAN+SOC single point with band energies, 2 runs (12 atoms, 72 k-points): 31 s (bands at 143 k-points) and 57 s (bands at 144 k-points) on 16 vCPUs.", "r²SCAN+SOC single point with band energies, 2 runs (12 atoms, 72 k-points, bands at 129 k-points): 4 s each on one H100 GPU.", "BoltzTraP2, band interpolation and Boltzmann transport (12 atoms, 11 bands, 569 irreducible k-points): 8 s on 4 vCPUs (Intel Xeon).", "BoltzTraP2, band interpolation and search for valleys (12 atoms, 11 bands, 569 irreducible k-points): 5 s on 4 vCPUs (Intel Xeon).", "Together these used 36 vCPU-minutes and 8 s of an H100."]}}